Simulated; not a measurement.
{"formula": "Zr2Fe3Ga", "space_group": "P6_3/mmc", "property": "relaxed structure and formation energy", "method": {"name": "r²SCAN", "program": "dft", "known_error": "On magnetic metals in our tests, it missed measured formation enthalpies by 0.08 eV per atom and volumes by 2% on average."}, "notes": ["A learned potential took the relaxation's first steps, and DFT finished it. No distortion of lower symmetry was looked for, except any that an order of spins or orbitals brings, so the crystal may be unstable against one.", "The hull is built from a list of measured and predicted phases of these elements, in the same method. Most of those were relaxed by a learned potential and then loosely by DFT, which in a few left the potential's cell as it was.", "In our tests the cohesive energies of 22 transition metals missed by 0.4 eV per atom on average, and a compound carries its elements' errors in proportion.", "The states at the Fermi level are averaged over about 0.1 eV.", "The formation energy is relative to ω-Zr (lower in r²SCAN than its usual form), ferromagnetic bcc Fe and α-Ga.", "Our list of phases has no other structure of this formula, so none was compared.", "r²SCAN puts the magnetic metals Cr, Fe and Co too low in energy beside many of their compounds, so one that has been made can seem unstable, most of all where that element is among its competing phases. In our tests, the formation energies of CoSb, Co₂P, Zr₂Co, HfCo₂, FeGe, FeSi and Cr₃Si lay about 0.1 to 0.2 eV per atom above measured ones, but those of Pt's alloys with Cr or Fe (CrPt₃, FePt, FePt₃ and Fe₃Pt) lay about as far below.", "r²SCAN can give a metal moments that are too large, or that the real one lacks, and can choose the wrong order."], "structure": {"cell": {"a": 5.046, "c": 8.258}, "sites": [["Zr", "4f", "1/3", "2/3", 0.0629], ["Fe", "6h", 0.8284, 0.6568, 0.25], ["Ga", "2a", 0, 0, 0]], "relaxed_in": "r²SCAN", "before_relaxation": {"source": "a calculated one from the Materials Project", "space_group": "P6_3/mmc", "cell": {"a": 5.032, "c": 8.211}, "sites": [["Zr", "4f", "1/3", "2/3", 0.0655], ["Fe", "6h", 0.8277, 0.6554, 0.25], ["Ga", "2a", 0, 0, 0]]}}, "values": {"formation_energy_eV_per_atom": -0.329, "energy_above_hull_meV_per_atom": 17, "cohesive_energy_eV_per_atom": 5.03, "band_gap_eV": 0.0, "states_at_fermi_level_per_eV_per_atom": 0.8, "unenhanced_sommerfeld_coefficient_mJ_per_K2_per_mol_of_atoms": 1.89, "density_g_per_cm3": 7.65, "volume_Å3_per_atom": 15.18, "magnetic_order": "antiferromagnetic", "kind_of_order_is_decided_in_this_method": true, "net_moment_μB_per_formula_unit": 0.0, "dimensions_of_bonding": 3, "is_polar": false, "nearest_neighbours_Å": {"Fe–Fe": 2.45, "Fe–Ga": 2.55, "Zr–Fe": 2.95}, "neighbours": {"Zr": "9 Fe (3 at 2.95 and 6 at 2.96 Å), 3 Ga at 2.96 Å and 4 Zr at 3.09 Å", "Fe": "4 Fe (2 at 2.45 and 2 at 2.60 Å), 2 Ga at 2.55 Å and 6 Zr (2 at 2.95 and 4 at 2.96 Å) [icosahedron]", "Ga": "6 Fe at 2.55 Å and 6 Zr at 2.96 Å [icosahedron]"}, "lowest_mixture_of_other_formulas": [{"formula": "ZrFe2", "space_group": "Fd-3m", "share_of_atoms": 0.333, "formation_energy_eV_per_atom": -0.199, "structure_is_from": "the Materials Project"}, {"formula": "ZrFe5", "space_group": "F-43m", "share_of_atoms": 0.333, "formation_energy_eV_per_atom": -0.113, "structure_is_by_analogy": true}, {"formula": "ZrGa", "space_group": "I4_1/amd", "share_of_atoms": 0.333, "formation_energy_eV_per_atom": -0.724, "structure_is_from": "the Materials Project"}], "energy_above_that_mixture_meV_per_atom": 17}, "notes_on_the_results": {"notes": ["The relaxed crystal is itself among the listed phases, one from the Materials Project, and the Materials Project or the COD lists a sample in its space group."]}, "run_times": {"relaxation_and_ground_state": ["r²SCAN single point, 13 runs: from 6 s (12 atoms, 320 k-points, light settings) to 3.8 min (12 atoms, 320 k-points, spin-polarised, light settings) on 4 vCPUs, summing to 13 min.", "r²SCAN single point, 11 runs (spin-polarised): from 24 s (24 atoms, 160 k-points, light settings) to 1.9 min (12 atoms, 320 k-points, light settings) on 16 vCPUs (AMD EPYC), summing to 9.6 min.", "r²SCAN relaxation, 2 runs (12 atoms, 320 k-points, spin-polarised): 86 s (10 steps) and 3.5 min (7 steps) on 16 vCPUs (AMD EPYC).", "r²SCAN relaxation (12 atoms, 320 k-points, spin-polarised, 7 steps): 2.6 min on 4 vCPUs (AMD EPYC 9R45).", "r²SCAN single point, with its SCF unconverged (12 atoms, 320 k-points, spin-polarised, light settings): 6.0 min on 4 vCPUs (AMD EPYC).", "r²SCAN single point with band energies (12 atoms, 600 k-points, bands at 125 k-points, spin-polarised): 52 s on 16 vCPUs (AMD EPYC).", "Together these used 5.6 vCPU-hours."]}}